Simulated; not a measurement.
{"formula": "Ag2UW2O10", "space_group": "Pnma", "property": "relaxed structure and formation energy", "method": {"name": "r²SCAN", "program": "dft", "known_error": "On compounds of Pa to Cm in our tests, with or without rVV10, it missed over 50 measured formation enthalpies by 0.07 to 0.08 eV per atom and 147 volumes by 2.2% on average. Its competing phases and elements may have used any of our builds. Put on one zero, their energies agreed within 0.13 meV per atom in nine of ten, but about one magnetic run in fifty ended in another state."}, "notes": ["The values with spin–orbit coupling rest on a further run, with no atom moved. All the others leave it out. With Pa to Cm we haven't tested the coupling's effect on the formation energy against measurement, and it can differ much between functionals and between programs.", "The hull is built from a list of measured and predicted phases of these elements, in the same method. Most of those were relaxed by a learned potential and then loosely by DFT, which in a few left the potential's cell as it was.", "In our tests the cohesive energies of 22 transition metals missed by 0.4 eV per atom on average, and a compound carries its elements' errors in proportion.", "In our tests the cohesive energies of Th to Cm missed by up to 1 eV per atom.", "A label such as Ag1 counts that element's sites, in the structure's order.", "The formation energy is relative to fcc Ag, α-U, bcc W and O₂ molecules.", "Uranium has no stable isotope, so this crystal is radioactive.", "Where empty 5f levels set the gap, that in r²SCAN can be far narrower than a hybrid functional's, and we haven't tested it against measurement.", "With spin–orbit coupling a gap in r²SCAN is usually too narrow, so it needn't be nearer the real one than the gap without."], "caution": "Some of these results are doubtful; see the notes after them.", "values": {"formation_energy_eV_per_atom": -2.161, "energy_above_hull_meV_per_atom": 0, "cohesive_energy_eV_per_atom": 5.86, "band_gap_eV": 1.41, "gap_is_direct": false, "least_direct_gap_eV": 1.46, "density_g_per_cm3": 8.06, "volume_Å3_per_atom": 13.48, "magnetic_order": "none", "formation_energy_with_spin_orbit_eV_per_atom": -2.16, "band_gap_with_spin_orbit_eV": 1.2, "least_direct_gap_with_spin_orbit_eV": 1.24, "dimensions_of_bonding": 3, "is_polar": false, "nearest_neighbours_Å": {"W–O": 1.74, "U–O": 1.8, "Ag–O": 2.35}, "neighbours": {"Ag1": "6 O at 2.46 to 2.63 Å [2 more O at 3.03 to 3.09 Å]", "Ag2": "6 O at 2.35 to 2.78 Å [3 more O at 3.23 Å]", "U": "7 O (2 at 1.80 to 1.82 and 5 at 2.30 to 2.61 Å, the nearest two 179° apart) [1 more O at 3.42 Å]", "W": "6 O (5 at 1.74 to 1.96 and 1 at 2.29 Å) [WO₆ octahedron, uneven bonds, angles 75 to 103°]", "O1": "2 W at 1.96 Å (150° apart) and 1 U at 2.61 Å", "O2": "2 W at 1.89 Å (173° apart)", "O3 and O4": "1 U at 1.80 to 1.82 Å and 2 Ag at 2.61 to 2.78 Å", "O5": "2 W at 1.85 and 2.29 Å and 2 Ag at 2.37 and 2.58 Å", "O6": "1 W at 1.95 Å and 2 U at 2.30 and 2.34 Å", "O7": "1 W at 1.74 Å and 2 Ag at 2.35 and 2.46 Å"}, "shortest_distances_of_other_pairs_Å": {"W–W": 3.29, "U–W": 3.54, "Ag–U": 3.61, "Ag–W": 3.64, "Ag–Ag": 3.79, "U–U": 3.81}, "lowest_mixture_of_other_formulas": [{"formula": "Ag2W2O7", "space_group": "P-1", "share_of_atoms": 0.733, "formation_energy_eV_per_atom": -1.746, "structure_is_from": "the Materials Project"}, {"formula": "UO3", "space_group": "I4/mmm", "share_of_atoms": 0.267, "formation_energy_eV_per_atom": -3.24, "structure_is_from": "our own calculations"}], "energy_above_that_mixture_meV_per_atom": -17}, "measured": ["Measured at an unlisted temperature: a = 8.642 Å, b = 7.561 Å and c = 12.451 Å (Krivovichev and Burns, Solid State Sciences, 2003; COD 1509685). The relaxed volume is 0.6% smaller. In the measured cell, the relaxed fractional coordinates put every atom within 0.12 Å of its measured place.", "Measured: volume 13.56 Å³/atom (diffraction)."], "structure": {"cell": {"a": 8.653, "b": 7.569, "c": 12.351}, "sites": [["Ag", "4c", 0.1686, 0.25, 0.1973], ["Ag", "4c", 0.3107, 0.25, 0.6854], ["U", "4c", 0.477, 0.25, 0.9999], ["W", "8d", 0.1507, 0.5003, 0.9187], ["O", "4c", 0.1834, 0.25, 0.9522], ["O", "4c", 0.3575, 0.25, 0.4256], ["O", "4c", 0.4645, 0.25, 0.147], ["O", "4c", 0.4948, 0.25, 0.8543], ["O", "8d", 0.0614, 0.518, 0.0927], ["O", "8d", 0.1518, 0.0219, 0.494], ["O", "8d", 0.213, 0.0097, 0.7845]], "relaxed_in": "r²SCAN", "before_relaxation": {"source": "a measured one from the Crystallography Open Database", "space_group": "Pnma", "cell": {"a": 8.642, "b": 7.561, "c": 12.451}, "sites": [["Ag", "4c", 0.1592, 0.25, 0.1996], ["Ag", "4c", 0.3051, 0.25, 0.6821], ["U", "4c", 0.4716, 0.25, 0.9999], ["W", "8d", 0.1496, 0.5004, 0.9198], ["O", "4c", 0.1828, 0.25, 0.9559], ["O", "4c", 0.3625, 0.25, 0.4235], ["O", "4c", 0.4508, 0.25, 0.1456], ["O", "4c", 0.497, 0.25, 0.8566], ["O", "8d", 0.0626, 0.5245, 0.0909], ["O", "8d", 0.1521, 0.0283, 0.4921], ["O", "8d", 0.2105, 0.0151, 0.7866]]}}, "notes_on_the_results": {"notes": ["DFT reaches this structure both by itself and after a learned potential has taken the relaxation's first steps. No distortion of lower symmetry was looked for, except any that an order of spins or orbitals brings, so the crystal may be unstable against one.", "Through its 6 O, each Ag shares edges with 2 Ag, and corners with 2 Ag (Ag–O–Ag 117 to 119°), 2 U and 6 W. Through its 7 O, U shares edges with 2 U and 2 W, and corners with 4 Ag and 2 W. Through its 6 O, W shares edges with 1 U and 1 W, and corners with 6 Ag, 1 U and 2 W (W–O–W 150 to 173°).", "Another structure of this formula, a measured one (COD 1509686) in space group P2_1/c, lies 4 meV per atom below the crystal, which counts as a tie, and its volume is about 2% larger.", "The relaxed crystal is itself among the listed phases, one from the Materials Project, and the Materials Project or the COD lists a sample in its space group.", "No moments survive from a start with parallel spins.", "The band gap is indirect, from a point near k = (0, 0.34, 0) to Γ. At their nearest, the two edges' k-points lie 0.28 Å⁻¹ apart. The least direct gap lies at Γ. Here k is in the reciprocal axes of the conventional cell.", "Its band edges weren't searched for again with spin–orbit coupling, so its gap with that may be too wide."]}, "run_times": {"relaxation_and_ground_state": ["The learned potential PET-OMat, first guess at the structure, which DFT may not use (60 atoms): 13 s on 4 vCPUs (AMD EPYC).", "r²SCAN single point, 3 runs (60 atoms): from 18 s to 33 s (both of those: 18 k-points, spin-polarised) on 16 vCPUs, summing to 70 s.", "r²SCAN single point (60 atoms, 8 k-points): 21 s on 4 vCPUs (Intel Xeon).", "r²SCAN relaxation, 2 runs (60 atoms): 2.3 min (8 k-points, 6 steps) and 7.2 min (18 k-points, 12 steps) on 16 vCPUs (Intel Xeon).", "r²SCAN single point with band energies, 2 runs (60 atoms, 18 k-points): 43 s (bands at 12 k-points) and 62 s (bands at 45 k-points) on 16 vCPUs (Intel Xeon).", "r²SCAN+SOC single point with band energies (60 atoms, 8 k-points, bands at 12 k-points): 42 s on 16 vCPUs (AMD EPYC).", "Together these used 3.5 vCPU-hours."]}}